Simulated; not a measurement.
{"formula": "RbMgVCl6", "space_group": "C2", "property": "magnetocrystalline anisotropy and orbital moments", "method": {"name": "r²SCAN with spin–orbit coupling, in the projected form, by second variation", "program": "dft", "known_error": "Our tests hardly cover such a crystal, and so don't give its error. r²SCAN has no unique form for spins that can tilt. On 60 random magnets with small cells, in the DFT code but with older PAW data and coarser k-meshes, the spin–orbit part in its multicollinear form, which we trust less, differed from the projected form's by a median of 21%, and had the other sign for 6. In the projected form, second variation came within 10% of self-consistent runs for 56 of the 58 of those that had both."}, "notes": ["These values belong to the calculated collinear order, which may well not be the real one, and another order would have others.", "An element's sites are numbered as they come in the structure.", "The remaining notes are on the crystal's structure and ground state.", "The crystal's structure is within 0.1 Å of space group P312.", "In our tests on five chlorides and bromides, the gap in r²SCAN with a U was up to 1.5 eV too narrow.", "r²SCAN+U+rVV10 can choose the wrong magnetic order, or give one to a crystal that really has none.", "With a U, an order of the d orbitals can distort a crystal far more than it really does."], "caution": "Some of these results are doubtful; see the notes after them.", "values": {"anisotropy_constant_MJ_per_m3": 0.0014, "anisotropy_energy_meV_per_magnetic_atom": 0.0022, "hard_axis": "[1 0 0.14]", "direction_is_clear_of_the_known_error": false, "spin_magnetisation_T": 0.09, "orbital_moments_μB": {"spins along [−0.17 0 1]": {"V": -0.035}, "spins along b": {"V": -0.034}}}, "structure": {"cell": {"a": 6.334, "b": 10.97, "c": 7.238, "beta": 90.32}, "sites": [["Rb", "2a", 0, 0, 0], ["Mg", "2b", 0, 0.3332, 0.5], ["V", "2b", 0, 0.6675, 0.5], ["Cl", "4c", 0.1258, 0.5052, 0.6944], ["Cl", "4c", 0.1759, 0.8119, 0.6921], ["Cl", "4c", 0.1914, 0.1805, 0.6909]], "relaxed_in": "r²SCAN+U+rVV10 (U = 1 eV on V)", "starting_structure": "a calculated one from the Alexandria database"}, "ground_state": {"method": "r²SCAN+U+rVV10", "program": "dft", "energy_above_hull_meV_per_atom": 23, "magnetic_order": "ferromagnetic", "kind_of_order_is_decided_in_this_method": false}, "notes_on_the_results": {"notes": ["These values may be far off, even in sign, since it is an insulator whose V has 2 of one spin's d orbitals, and none of the other's, over 80% full.", "Spin–orbit coupling is added to the collinear state by second variation. In r²SCAN the spin moments within atomic spheres are V 1.73 μB. This calculation leaves out the U, so its moments and gap differ from the ground state's. Without spin–orbit coupling, and on a rough k-mesh, the gap is about 1.0 eV.", "The easiest direction comes out as [−0.17 0 1]. Spins along b cost 0.0022 meV per magnetic atom more, and along [1 0 0.14], the hardest, 0.1537. The barrier between the first two is K = 0.0014 MJ/m³, to within about 0.0052 from the k-points and their smearing. K is too near its error, so which direction is easier isn't settled.", "In meV per magnetic atom, the energy along b less that along [−0.17 0 1] is made of +0.0035 from spin–orbit coupling in second variation and −0.0013 from the dipolar fields between the atoms (without a sample's shape). Half the change in each element's spin–orbit energy is Rb +0.0003, Mg +0.0000, V +0.0111, Cl −0.0078. That splits what two elements cause together equally between them, and would add up to the first part if second order were exact.", "Orbital moments are means over a site's atoms, projected on orthogonalised (Löwdin) atomic orbitals, in second variation, and positive where parallel to the atom's spin.", "The anisotropy field 2|K|/M would be 0.0382 T and the hardness 0.45, but no field, magnetic hardness or energy product is given as a value, since K's sign isn't settled.", "The elements' parts nearly cancel, so second variation may be far off a self-consistent result.", "The dipolar part is summed over the spin density of the run without spin–orbit coupling. It leaves out each atom's field on itself, taking an atom to be all the points that lie nearest to it. With touching spheres as the atoms, it would be −0.0009 meV per magnetic atom, in place of −0.0013.", "In its projected form, r²SCAN sees the spin density only along the direction that is being tested, so a tilt of the spins away from that direction has no exchange field.", "The finest k-mesh has 360 points, with a smearing of 0.05 eV. The directions are compared by their free energies at that smearing. The PAW data and the cutoff, of 429 eV, are the defaults of the DFT code.", "The anisotropy is for 0 K, and includes the dipolar energy. We haven't tested the orbital moments against measurements. The anisotropy belongs to the distorted crystal, and can be quite different in space group P312, with which the relaxation began.", "The remaining notes are on the crystal's structure and ground state.", "The crystal's relaxation began in space group P312 with 9 atoms in the primitive cell, and didn't keep that symmetry.", "The magnetic order is undecided, since the lowest states are too close to rank with confidence.", "The gap depends on the order: in r²SCAN+U+rVV10 and on the same k-points, another state, with opposed spins and no net moment, has a gap that is 0.09 eV wider."]}, "run_times": {"this_property": ["r²SCAN single point (9 atoms, 45 k-points, spin-polarised): 25 s on 4 vCPUs (Intel Xeon).", "NumPy and SciPy, dipolar sum over the spin density: 6 s on 4 vCPUs (Intel Xeon).", "r²SCAN single point with force-theorem magnetic anisotropy, continued from the converged state (9 atoms, 45 k-points, 360-point k-mesh for the non-self-consistent bands, spin-polarised): 1.7 min on 4 vCPUs (Intel Xeon).", "Together these used 8.7 vCPU-minutes."]}}